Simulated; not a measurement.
{"property": "adsorption energy", "adsorbate": "RuCp2", "adsorbate_name": "bis(cyclopentadienyl)ruthenium", "adsorbate_formula": "C10H10Ru", "surface": "bare tetragonal SrTiO₃(001), TiO₂-ended", "series": ["Adsorption of RuCp2 on bare TiO₂ and SrTiO₃, changing the form and face"], "definition": "The energy of the slab with one adsorbate, less those of the relaxed clean slab and the free adsorbate, so that a negative one means binding. It has no zero-point, thermal or spin–orbit term.", "method": "Plane-wave PAW DFT, with a dipole correction and Gaussian smearing of 0.01 eV, extrapolated to none. r²SCAN+rVV10 relaxed the slabs at a cutoff of 570 eV with a shifted 2×2 mesh. rev-vdW-DF2, RPBE-D3, HSE06-D3 and ωB97M-V are self-consistent single points on those structures, at 510 eV (570 for ωB97M-V). D3 is the dftd3 library's, with zero damping for RPBE and Becke–Johnson damping for HSE06. The free adsorbate is in a box, at Γ, relaxed from a conformer that the learned potential OrbMol chose. The DFT code's cutoffs are the middle of a smooth edge, and its single points have its search for lower electronic states. The slab's runs have no spin, and that with the adsorbate was tested for a magnetic state.", "slab": "The slab was cut from the bulk crystal, with 5 planes, of which the lowest 2 are held. Its back is bare and relaxed. Its cell has 24 Ti, 64 O and 16 Sr, and one adsorbate on one side, which is 0.83 per nm².", "search": "The learned potential PET-MAD with D3 and another learned potential proposed poses from 240 starts and 48 further moves. DFT took a few steps in 14 trials, and went on to relax 4. The search was for the whole molecule, and didn't look for its reactions, whose products may lie much lower. A further search with PET-MAD, from 80 more starts, let the molecule's ligands slip on its metal, and DFT's trials include its best whole poses. Starts were put in contact, so a barrier may lie between the gas and a structure here.", "known_errors": "Against 25 measured energies of small molecules on bare MgO, TiO₂ and ZnO, r²SCAN+rVV10 passed our check. It missed them by 0.12 eV on average (20% of their mean), always binding too strongly, and changes between like cases by 0.08 eV (23%). The other methods' errors in the energies were 9% in rev-vdW-DF2, 17% in RPBE-D3, 24% in HSE06-D3 and 19% in ωB97M-V. None of those adsorbates had Ru, so this case counts as unchecked. In 76 adsorptions of molecules on silicon and, less often, its oxide and nitride, mostly weak ones, the mean differences from our values corrected to CCSD(T) were 8% (0.05 eV) for r²SCAN+rVV10, 10% for rev-vdW-DF2, 12% for ωB97M-V, 15% for RPBE-D3 and 17% for HSE06-D3. In 70 random cases, two searches that were at least as thorough as this one differed by over 0.05 eV in five (by up to 1.2 eV, or about 50%), and in a sixth only one of them found a minimum with the molecule whole. So a lower structure is missed in a few per cent or more. In 25 cases, 1.3 to 2 times the area moved the energy by 0.02 eV on average (1%), and 0.19 at most. In 27 cases on nine crystalline faces, a slab half as thick again moved it by 0.01 eV on average (1%) and 0.08 at most, but on rutile TiO₂(110) the thickness moved it by up to 0.3 eV (12%).", "notes": ["This slab is the plain cut of the crystal's low-temperature form, and leaves out any reconstruction of the real face."], "adsorption_energy_eV": {"r²SCAN+rVV10": -0.92, "rev-vdW-DF2": -0.72, "RPBE-D3": -1.07, "HSE06-D3": -1.17, "ωB97M-V": -1.02}, "agreement": "The 5 functionals agree on the sign. They span 0.45 eV, or 49% of r²SCAN+rVV10's value.", "log10_of_the_desorption_rate_per_s": {"about": "Only an estimate, which takes the binding energy for the barrier. Its prefactor of 1e16 per second is assumed, and could be off by two or three powers of ten. Each 0.1 eV of error in the energy is about another, and r²SCAN+rVV10 mostly binds too strongly, so the true rate is probably higher, and may lie outside the range. A reaction may come first.", "150 °C": {"r²SCAN+rVV10": 5, "range_over_the_functionals": [2, 7]}, "300 °C": {"r²SCAN+rVV10": 8, "range_over_the_functionals": [6, 10]}}, "in_r²SCAN+rVV10": {"geometry": {"about": "A bond here is a distance within 0.4 Å of the sum of two covalent radii, or 0.3 Å with H, and a partial one within about 0.7 Å.", "binding": "Its Ru is near enough to the surface's Ti for a long or partial bond.", "bonds_to_the_surface": {"adsorbate Ru (which had bonds to 10 C) to surface Ti (which had bonds to 5 O)": {"ang": [3.76], "bond_index_ICOBI": [null]}}, "height_of_its_lowest_C_over_the_outermost_O_and_Ti_ang": 2.81, "its_most_changed_bonds_free_and_adsorbed_ang": {"Ru–C": [[2.177, 2.201], [2.177, 2.199], [2.177, 2.197], [2.177, 2.197]]}, "largest_move_in_the_slab_but_for_H_ang": {"O": 0.1}, "shortest_distance_to_its_periodic_images_ang": 5.45}, "parts_of_the_energy_eV": {"straining_the_slab": 0.06, "straining_the_adsorbate": 0.05, "between_its_periodic_images_without_the_slab": -0.01, "joining_the_two_in_those_shapes": -1.02}, "rVV10's_term_within_the_whole_eV": -0.51, "bader_charges_e": {"net_on_the_adsorbate's_atoms": 0.02, "at_its_closest_bonds_before_and_after": {"adsorbate Ru (which had bonds to 10 C)": [0.67, 0.63], "surface Ti (which had bonds to 5 O)": [2.29, 2.29]}}, "dipole_of_the_free_adsorbate_debye": 0.0, "shift_of_the_vacuum_level_on_adsorption_eV": -0.33, "other_relaxed_structures": [{"binding": "Its C is near enough to the surface's Ti for a long or partial bond.", "closest_bonds": ["adsorbate C (which had bonds to 2 C, 1 H and 1 Ru) to surface Ti (which had bonds to 5 O), 2.79 Å"], "energy_from_the_same_zero_eV": -0.73}], "structure": {"about": "In Å, from the slab's nearest atom, with z along the outward normal.", "cell_ang": [[11.005, 0.0, 0.0], [0.0, 11.005, 0.0], [0.0, 0.0, 29.0]], "adsorbate": ["Ru 1.37 1.19 3.80", "C 2.19 3.04 2.95", "C 3.19 2.01 2.88", "C 3.47 1.59 4.21", "C 2.66 2.35 5.10", "C 1.87 3.24 4.32", "H 1.77 3.58 2.11", "H 3.66 1.64 1.98", "H 4.18 0.82 4.49", "H 2.64 2.25 6.18", "H 1.15 3.95 4.71", "C 0.50 -0.61 2.88", "C -0.50 0.42 2.93", "C -0.71 0.76 4.30", "C 0.15 -0.06 5.09", "C 0.90 -0.90 4.22", "H 0.89 -1.09 1.99", "H -1.01 0.86 2.08", "H -1.40 1.50 4.67", "H 0.23 -0.03 6.17", "H 1.64 -1.63 4.51"], "nearest_atoms_of_the_slab": ["O 0.00 0.00 0.00", "O 2.78 2.74 -0.01", "O 0.02 -2.75 0.11", "O 2.75 -0.02 0.09", "O -2.75 -0.03 0.12", "O 0.02 2.74 0.11", "O 5.52 2.74 0.10", "O 2.75 5.48 0.11", "Ti 1.25 1.35 0.04", "O 5.50 0.00 0.12", "Ti -1.51 -1.41 0.01", "Ti 4.02 4.11 0.00", "O 2.77 -2.77 0.10", "O -2.73 2.73 0.10", "O 0.01 5.50 0.12", "Ti 4.01 -1.39 0.01", "Ti 1.26 -4.15 0.01", "Ti 6.76 1.35 0.01", "Sr 4.05 1.34 -1.75", "Sr 1.30 -1.41 -1.74", "Sr -1.43 1.34 -1.74", "Ti -1.50 4.11 0.01"]}}, "orbital_levels_from_the_vacuum_eV": {"about": "A thin slab's edges differ from a thick crystal's, and may be those of either face. An empty level within 1.2 eV of the vacuum is left out.", "r²SCAN+rVV10": {"clean_slab_over_the_whole_zone": {"highest_filled": -5.5, "lowest_empty": -3.78}, "free_adsorbate": {"highest_filled": -4.82}, "clean_slab_on_the_mesh": {"highest_filled": -5.65, "lowest_empty": -3.76}, "with_the_adsorbate_on_the_mesh": {"highest_filled": -4.81, "lowest_empty": -3.44, "shares_of_those_on_the_adsorbate": [0.99, 0.0]}}, "HSE06": {"clean_slab_over_the_whole_zone": {"highest_filled": -6.16, "lowest_empty": -3.3}, "free_adsorbate": {"highest_filled": -5.63}, "clean_slab_on_the_mesh": {"highest_filled": -6.31, "lowest_empty": -3.28}, "with_the_adsorbate_on_the_mesh": {"highest_filled": -5.53, "lowest_empty": -3.01, "shares_of_those_on_the_adsorbate": [0.99, 0.0]}}}, "runs_below": "They are those on the slab with its adsorbate, and any that ran out of memory. The references' had like inputs, and are left out with their warnings. The first steps were stopped after six on purpose, which the DFT code can call a failure.", "run_times": ["relaxations with a learned potential, and not DFT (125 atoms): 38 s on one shared H100.", "search for poses with the learned potential PET-MAD-S 1.6.0 and D3, 2 runs (125 atoms): 1,815 to 1,847 s each on 16 vCPUs (AMD EPYC, Intel Xeon).", "r²SCAN+rVV10 first steps from several poses in the DFT code, 4 runs (125 atoms): 574 to 1,518 s each on 8 vCPUs (AMD EPYC, Intel Xeon).", "r²SCAN+rVV10 relaxation, 5 runs (125 atoms): 784 to 1,442 s each on 8 vCPUs (AMD EPYC, Intel Xeon).", "r²SCAN+rVV10 single point, 2 runs (125 atoms): 285 to 623 s each on 16 vCPUs (AMD EPYC, Intel Xeon).", "rev-vdW-DF2 and RPBE single points (125 atoms): 108 s on 8 vCPUs (AMD EPYC).", "HSE06 single point (125 atoms): 930 s on 16 vCPUs (AMD EPYC).", "run in the DFT code that needed more memory: 4,694 s on 16 vCPUs (Intel Xeon).", "ωB97M-V single point (125 atoms): 2,219 s on 32 vCPUs (Intel Xeon).", "run in the DFT code that needed more memory, 2 runs: 543 to 764 s each on 8 vCPUs (AMD EPYC)."]}